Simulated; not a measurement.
{"formula": "Y2NbMnSi2", "space_group": "P-4m2", "property": "relaxed structure and formation energy", "method": {"name": "r²SCAN", "program": "dft", "known_error": "On magnetic metals in our tests, it missed measured formation enthalpies by 0.08 eV per atom and volumes by 2% on average. Its competing phases and elements may have used any of our builds. Put on one zero, their energies agreed within 0.13 meV per atom in nine of ten, but about one magnetic run in fifty ended in another state."}, "notes": ["A learned potential took the relaxation's first steps, and DFT finished it. No distortion of lower symmetry was looked for, except any that an order of spins or orbitals brings, so the crystal may be unstable against one.", "The hull is built from a list of measured and predicted phases of these elements, in the same method. Most of those were relaxed by a learned potential and then loosely by DFT, which in a few left the potential's cell as it was.", "In our tests the cohesive energies of 22 transition metals missed by 0.4 eV per atom on average, and a compound carries its elements' errors in proportion.", "The states at the Fermi level are averaged over about 0.1 eV.", "Our list of phases has no other structure of this formula, so none was compared.", "r²SCAN can give a metal moments that are too large, or that the real one lacks, and can choose the wrong order."], "values": {"formation_energy_eV_per_atom": -0.637, "energy_above_hull_meV_per_atom": 58, "cohesive_energy_eV_per_atom": 5.18, "band_gap_eV": 0.0, "states_at_fermi_level_per_eV_per_atom": 0.46, "unenhanced_sommerfeld_coefficient_mJ_per_K2_per_mol_of_atoms": 1.08, "density_g_per_cm3": 5.27, "volume_Å3_per_atom": 20.05, "magnetic_order": "ferromagnetic", "kind_of_order_is_decided_in_this_method": true, "net_moment_μB_per_formula_unit": 3.36, "dimensions_of_bonding": 3, "is_polar": false, "nearest_neighbours_Å": {"Mn–Si": 2.65, "Nb–Si": 2.65, "Y–Si": 2.96}, "neighbours": {"Y": "5 Si (4 at 2.96 and 1 at 3.20 Å), 2 Nb at 3.29 Å, 2 Mn at 3.29 Å and 4 Y at 3.65 Å", "Nb": "4 Si at 2.65 Å, 4 Mn at 2.82 Å and 4 Y at 3.29 Å", "Mn": "4 Si at 2.65 Å, 4 Nb at 2.82 Å and 4 Y at 3.29 Å", "Si": "2 Nb at 2.65 Å, 2 Mn at 2.65 Å and 5 Y (4 at 2.96 and 1 at 3.20 Å)"}, "shortest_distances_of_other_pairs_Å": {"Nb–Nb": 3.99, "Mn–Mn": 3.99, "Si–Si": 3.99}, "lowest_mixture_of_other_formulas": [{"formula": "YMnSi", "space_group": "P4/nmm", "share_of_atoms": 0.5, "formation_energy_eV_per_atom": -0.673, "structure_is_from": "the Materials Project"}, {"formula": "YNbSi", "space_group": "P4/nmm", "share_of_atoms": 0.5, "formation_energy_eV_per_atom": -0.718, "structure_is_from": "OQMD"}], "energy_above_that_mixture_meV_per_atom": 58}, "structure": {"cell": {"a": 3.992, "c": 7.547}, "sites": [["Y", "2g", 0, 0.5, 0.3462], ["Nb", "1a", 0, 0, 0], ["Mn", "1b", 0.5, 0.5, 0], ["Si", "2g", 0, 0.5, 0.7699]], "relaxed_in": "r²SCAN", "before_relaxation": {"source": "a calculated one from the Open Quantum Materials Database", "space_group": "P-4m2", "cell": {"a": 3.951, "c": 7.512}, "sites": [["Y", "2g", 0, 0.5, 0.347], ["Nb", "1a", 0, 0, 0], ["Mn", "1b", 0.5, 0.5, 0], ["Si", "2g", 0, 0.5, 0.7705]]}}, "notes_on_the_results": {"notes": ["The formation energy is relative to hcp Y (ferromagnetic in r²SCAN, unlike the real metal; the moments lower that metal by about 40 meV per Y atom), bcc Nb, antiferromagnetic δ-Mn (lower in r²SCAN than its usual form) and diamond Si."]}, "run_times": {"relaxation_and_ground_state": ["The learned potential PET-OMat, first guess at the structure, which DFT may not use (6 atoms): 10 s on 4 vCPUs (Intel Xeon).", "r²SCAN single point, 2 runs (6 atoms, spin-polarised): 18 s (72 k-points) and 21 s (294 k-points, light settings) on 4 vCPUs (AMD EPYC).", "r²SCAN relaxation, 3 runs (spin-polarised): from 11 s (6 atoms, 384 k-points, 6 steps) to 30 s (12 atoms, 168 k-points, 5 steps) on 16 vCPUs (AMD EPYC), summing to 52 s.", "r²SCAN single point, 9 runs (spin-polarised): from 10 s (6 atoms, 294 k-points, light settings) to 55 s (12 atoms, 150 k-points, light settings) on 4 vCPUs (AMD EPYC), summing to 3.8 min.", "r²SCAN single point, 3 runs (spin-polarised): from 18 s (24 atoms, 98 k-points, light settings) to 28 s (12 atoms, 392 k-points) on 16 vCPUs, summing to 69 s.", "r²SCAN single point with band energies (6 atoms, 810 k-points, bands at 186 k-points, spin-polarised): 10 s on 16 vCPUs (AMD EPYC).", "Together these used 53 vCPU-minutes."]}}